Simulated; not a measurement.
{"subject": "A step of wet etching: the Sn–O bond of Sn(OH)₃–OIn(OH)₂(H₂O), attacked in water by water, with 3 further water molecules", "context": "The cluster is a free molecule that stands for one site of an oxide of In, Ga, Zn or Sn, such as IGZO or ITO, with no lattice to hold it. A metal starts with at most four neighbours here, fewer than it has in many solids, and so may react far more easily than its film. Its levels include its uptake of water, which is taken to be fast, so they aren't like for like with a nonmetal's. It can take up only the case's own few waters, which it shares with any second metal, so it may still have too few. The etchant is met in rinses and every aqueous bath. Clusters and etchants are crossed systematically, so this needn't be a workable etch, and one step's rate isn't a film's etch rate.", "cluster_smiles": "[OH][In]([OH])(<-[OH2])[O:2][Sn:1]([OH])([OH])[OH]", "etchant_smiles": "[OH2:3]", "numbered_atoms": "1 is the centre, 2 leaves it, and 3 or an atom like it attacks. Protons on N, O, S and halogens are free to move, so the names are of the starting forms.", "total_charge": 0, "method": {"search": "A learned potential (OrbMol-v2), with a correction for the solvent that we fitted to DFT, searched at random for the complexes, intermediates and saddles, with protons passing directly or by way of the other molecules. It kept only paths on which the named etchant breaks the named bond, though a water may bind the centre too, and which leave the cluster's other bonds whole. So an attack by another of the molecules, on another bond or on a capping group may be faster. It also left out structures with a further bridge to a metal, which can be much lower. Most of that search ran on a quicker network that we taught to copy the potential, which then refined the lowest. A second search tried more of the waters on each metal, and other ways of sharing them and their protons, at the minima and saddles of the likelier paths, and a third did so again at those that then seemed to decide the barrier. DFT converged those that seemed clearly lower, and ωB97M-V chose among them. B3LYP-D4 binds each of a metal's ligands about 10 kJ/mol more weakly than ωB97M-V. That, and its liking for H₃O⁺, were then allowed for in choosing those forms, the paths and the side wells. All structures are closed shells, so no path by way of radicals, or of the solid's own electrons and holes, was searched.", "structures_and_vibrations": "B3LYP-D4 in PySCF, in a C-PCM continuum of water with SMD's radii (but at least 2 Å for metals), then converged the lowest candidates, followed each saddle downhill to both its ends by relaxations in short steps, and gave the vibrations, by differences of its forces. Its basis is def2-SVP on H to F, and def2-TZVP on heavier atoms without the main groups' f functions, with diffuse functions on N, chalcogens and halogens. Every structure, vibration and energy here is from DFT or beyond. ", "energies": "Final energies are single points by PySCF, in the def2-TZVPD basis with density fitting, in SMD's continuum of water at 25 °C, with SMD18's radii for Br and I and at least 2 Å for each metal. Elements past Kr have def2's scalar-relativistic core potentials, and there is no other relativity, no spin–orbit coupling and no counterpoise correction. The second continuum is C-PCM, with 1.2 times the van der Waals radii (1.32 Å for H, and at least 2.4 Å for metals) and no surface tensions. The values in a vacuum are on the same structures. There most ions with two or more negative charges don't bind their last electrons, which only the basis holds in. CCSD(T) is a composite estimate of its basis limit in a vacuum, with ωB97M-V's solvation energy added: Hartree–Fock in quadruple zeta, MP2's correlation extrapolated from triple and quadruple zeta (both by PySCF), and Psi4's DLPNO-CCSD(T) less its local MP2 in triple zeta, with its normal cut-offs, but for a tight one on pairs and looser ones on triples. The bases are jun-cc-pV(n+d)Z for H, B to F and Al to Cl, cc-pwCVnZ for the d block, and aug-cc-pwCVnZ less its highest diffuse shell for the heavier p block, with core potentials from Cu on. The d block's outer cores and the heavier p block's d shells are correlated, and other cores are frozen. On 14 small reactions of ours, the local approximation was 0.014 eV (0.6% of their mean size) from canonical CCSD(T) on average, and at most 0.04 eV (3%), and bound every complex a little too weakly.", "charges_and_bond_orders": "Charges, Wiberg's bond orders (both in intrinsic atomic orbitals) and frontier levels are ωB97M-V's in SMD. Atoms are numbered by their lines in that point's own structure, and angles are in degrees.", "free_energies": "A free energy adds to each method's energy the zero-point and thermal terms of a rigid rotor and harmonic oscillator, with Grimme's free-rotor entropy for soft modes, at 1 mol/L. Each state is the lowest arrangement that was found for it, with no symmetry number or entropy of conformers, so values are for one bond. Changes of conformer and of hydrogen bonds, the moves of protons away from an intermediate's centre or within the reactants' and products' complexes, and a metal's uptake of water are all taken to be fast.", "barriers_and_rates": "The barrier is the largest rise in free energy along the path, from the separate reactants, their complex, or any intermediate that is reached before that rise's top. B3LYP-D4, with estimated thermal terms, judges which minima off the path are so reached. But where such a minimum seemed deep enough to raise the barrier, and its way in lay within about 30 kJ/mol of that top, ωB97M-V at 25 °C settles it for all methods. Every method's barrier is along the path that is lowest by ωB97M-V, which needn't be its own lowest. Rates are Eyring's, with no tunnelling or recrossing. The continuum is that of pure water at 25 °C at every temperature, which is a rough stand-in for a hot or concentrated bath, and its own entropy is counted in the energy. Bringing molecules together costs a gas's entropy here, so a barrier from the separate reactants probably grows too fast with temperature, by roughly 15 kJ/mol in 100 K, and these rates give no reliable activation energy."}, "known_errors": "These calculations missed their check against measurements, in every method. On 31 measured rates of molecules in water, ωB97M-V's barriers are 13 kJ/mol (17%) off on average, which is over a hundredfold in rate. It orders 49 of 53 clearly different pairs of molecules' rates rightly, but its differences are about as far off as the measured ones are large. Against 19 etch rates of Si, Ge and their compounds, each taken as one site's barrier, it's 27 kJ/mol (30%) off, and orders only 16 of 21 clear pairs rightly, so it doesn't predict selectivities. Its 22 activation energies are 30 kJ/mol (51%) too low on average. No molecule tested an oxidation, fluoride's attack on Si, or any bond of Si or Ge but Si–O, and nothing tested HfO₂, ZrO₂, a low-k film or any III–V compound but AlN. For metals, ωB97M-V's barriers are 15 kJ/mol (29%) too low on average for eight exchanges on dissolved Al and Ga. Against nine etch rates of metals' oxides they are 44 (54%) too low, and order only 8 of 14 clear pairs rightly. In our own tests, three new searches in place of the one, with an earlier and less thorough way of following them up, moved 102 barriers by 4 kJ/mol (6%) on average, 13 of them by over 10, and by at most 26. Converging and vibrating the structures again in a triple-zeta basis on every atom moved 21 smaller cases' barriers by 1.2 kJ/mol (1.4%) on average, and by at most 4. The forces leave out the grid's response. Adding it, on a finer grid, moved 34 structures' free energies by 0.3 kJ/mol on average (0.4% of a typical barrier), and by at most 3.", "separate_reactants": {"about": "The zero of every level is the cluster alone at 1 mol/L, and the etchant together with its waters at 13.8 mol/L, which is pure water's 55.3 shared among such clusters, each in the continuum. Its metal has taken up no more water there, so the other levels include any that it then binds.", "cluster": {"centre": "Sn6", "centre's_charge": 2.01, "centre's_neighbours": [{"atoms": "Sn6–O5", "group": "O(In), which leaves", "length_ang": 1.942, "bond_order": 0.81, "charge": -1.06, "hydrogen_bonds_accepted": 0}, {"atoms": "Sn6–O7", "group": "OH", "length_ang": 1.983, "bond_order": 0.7, "charge": -0.92, "hydrogen_bonds_accepted": 0, "angle_from_the_leaving_atom": 117}, {"atoms": "Sn6–O8", "group": "OH", "length_ang": 1.983, "bond_order": 0.7, "charge": -0.92, "hydrogen_bonds_accepted": 0, "angle_from_the_leaving_atom": 115}, {"atoms": "Sn6–O9", "group": "OH", "length_ang": 2.014, "bond_order": 0.6, "charge": -0.88, "hydrogen_bonds_accepted": 1, "angle_from_the_leaving_atom": 105}], "highest_filled_eV": -10.721, "lowest_empty_eV": -0.364}, "etchant_with_its_waters": {"molecules": "4 H₂O", "highest_filled_eV": -11.552}}, "mechanism": "hydrolysis, in which the metal's uptake of water isn't counted as a step of its own", "lowest_path_found": [{"point": "the reactants' complex", "molecules": "InSnH₁₃O₁₀ + H₂O", "free_energy_at_25_C_kJ_per_mol": {"ωB97M-V": -95.3, "PBE0-D3(BJ)": -82.4, "r²SCAN-D4": -107.4, "LC-ωPBE-D3(BJ)": -91.6, "ωB97M-V in C-PCM": -106.2}, "energy_without_thermal_terms_by_ωB97M-V_kJ_per_mol": -162.1, "centre": "Sn6", "centre's_charge": 1.95, "centre's_neighbours": [{"atoms": "Sn6–O5", "group": "OH(In), which leaves", "length_ang": 2.136, "bond_order": 0.4, "charge": -0.88, "hydrogen_bonds_accepted": 0}, {"atoms": "Sn6–O7", "group": "OH", "length_ang": 2.047, "bond_order": 0.57, "charge": -0.98, "hydrogen_bonds_accepted": 0, "angle_from_the_leaving_atom": 171}, {"atoms": "Sn6–O8", "group": "OH", "length_ang": 2.043, "bond_order": 0.57, "charge": -0.98, "hydrogen_bonds_accepted": 0, "angle_from_the_leaving_atom": 92}, {"atoms": "Sn6–O9", "group": "OH", "length_ang": 2.065, "bond_order": 0.52, "charge": -0.91, "hydrogen_bonds_accepted": 1, "angle_from_the_leaving_atom": 84}, {"atoms": "Sn6–O12", "group": "OH", "length_ang": 2.059, "bond_order": 0.52, "charge": -0.89, "hydrogen_bonds_accepted": 1, "angle_from_the_leaving_atom": 84}, {"atoms": "Sn6–O13", "group": "OH₂", "length_ang": 2.24, "bond_order": 0.31, "charge": -0.74, "hydrogen_bonds_accepted": 0, "angle_from_the_leaving_atom": 89}]}, {"point": "saddle 1", "what": "Between the two ends of its descents, Sn6–O5 breaks.", "unstable_mode_per_cm": "72i", "that_mode_mostly_changes": ["O5–Sn6"], "free_energy_at_25_C_kJ_per_mol": {"ωB97M-V": -52.3, "PBE0-D3(BJ)": -35.1, "r²SCAN-D4": -62.5, "LC-ωPBE-D3(BJ)": -45.0, "ωB97M-V in C-PCM": -64.5}, "energy_without_thermal_terms_by_ωB97M-V_kJ_per_mol": -107.8, "centre": "Sn6", "centre's_charge": 1.95, "centre's_neighbours": [{"atoms": "Sn6–O5", "group": "OH(In), which leaves", "length_ang": 3.216, "bond_order": 0.04, "charge": -0.94, "hydrogen_bonds_accepted": 1}, {"atoms": "Sn6–O7", "group": "OH", "length_ang": 2.05, "bond_order": 0.54, "charge": -0.89, "hydrogen_bonds_accepted": 1, "angle_from_the_leaving_atom": 80}, {"atoms": "Sn6–O8", "group": "OH", "length_ang": 2.059, "bond_order": 0.56, "charge": -0.98, "hydrogen_bonds_accepted": 0, "angle_from_the_leaving_atom": 86}, {"atoms": "Sn6–O9", "group": "OH", "length_ang": 2.016, "bond_order": 0.63, "charge": -0.98, "hydrogen_bonds_accepted": 0, "angle_from_the_leaving_atom": 57}, {"atoms": "Sn6–O12", "group": "OH", "length_ang": 2.08, "bond_order": 0.5, "charge": -0.89, "hydrogen_bonds_accepted": 1, "angle_from_the_leaving_atom": 88}, {"atoms": "Sn6–O13", "group": "OH", "length_ang": 2.017, "bond_order": 0.63, "charge": -0.96, "hydrogen_bonds_accepted": 0, "angle_from_the_leaving_atom": 167}]}, {"point": "the products' complex", "molecules": "SnH₈O₆ + InH₇O₅", "free_energy_at_25_C_kJ_per_mol": {"ωB97M-V": -65.1, "PBE0-D3(BJ)": -52.3, "r²SCAN-D4": -77.6, "LC-ωPBE-D3(BJ)": -63.0, "ωB97M-V in C-PCM": -73.0}, "energy_without_thermal_terms_by_ωB97M-V_kJ_per_mol": -118.3, "centre": "Sn6", "centre's_charge": 1.95, "centre's_neighbours": [{"atoms": "Sn6–O5", "group": "OH₂(In), which leaves", "length_ang": 4.056, "bond_order": 0, "charge": -0.76, "hydrogen_bonds_accepted": 0}, {"atoms": "Sn6–O7", "group": "OH₂", "length_ang": 2.2, "bond_order": 0.33, "charge": -0.74, "hydrogen_bonds_accepted": 0}, {"atoms": "Sn6–O8", "group": "OH", "length_ang": 2.037, "bond_order": 0.59, "charge": -0.97, "hydrogen_bonds_accepted": 0}, {"atoms": "Sn6–O9", "group": "OH", "length_ang": 2.039, "bond_order": 0.58, "charge": -0.98, "hydrogen_bonds_accepted": 0}, {"atoms": "Sn6–O11", "group": "OH₂", "length_ang": 2.223, "bond_order": 0.32, "charge": -0.75, "hydrogen_bonds_accepted": 0}, {"atoms": "Sn6–O12", "group": "OH", "length_ang": 2.045, "bond_order": 0.57, "charge": -0.98, "hydrogen_bonds_accepted": 0}, {"atoms": "Sn6–O13", "group": "OH", "length_ang": 2.054, "bond_order": 0.53, "charge": -0.89, "hydrogen_bonds_accepted": 1}]}], "barrier": {"at_25_C_kJ_per_mol": {"ωB97M-V": 43.1, "PBE0-D3(BJ)": 47.3, "r²SCAN-D4": 44.9, "LC-ωPBE-D3(BJ)": 46.5, "ωB97M-V in C-PCM": 41.7}, "range_over_the_methods_kJ_per_mol": 5.6, "that_range_as_percent_of_ωB97M-V's_barrier": 13, "by_ωB97M-V_it_runs": "from the reactants' complex to saddle 1", "its_parts_by_ωB97M-V_kJ_per_mol": {"energy_in_a_vacuum": 112.1, "the_continuum": -57.8, "zero_point_energy": -6.3, "thermal_enthalpy": 3.3, "minus_T_times_entropy": -8.2}, "the_same_rise_by_the_structures'_B3LYP-D4_kJ_per_mol": 49.8}, "rates": [{"celsius": 25, "barrier_by_ωB97M-V_kJ_per_mol": 43.1, "log10_of_the_rate_per_second_in_pure_water": {"ωB97M-V": 5.2, "PBE0-D3(BJ)": 4.5, "r²SCAN-D4": 4.9, "LC-ωPBE-D3(BJ)": 4.6, "ωB97M-V in C-PCM": 5.5}}, {"celsius": 80, "barrier_by_ωB97M-V_kJ_per_mol": 42.2, "log10_of_the_rate_per_second_in_pure_water": {"ωB97M-V": 6.6, "PBE0-D3(BJ)": 6.0, "r²SCAN-D4": 6.3, "LC-ωPBE-D3(BJ)": 6.1, "ωB97M-V in C-PCM": 6.8}}, {"celsius": 160, "barrier_by_ωB97M-V_kJ_per_mol": 41.1, "log10_of_the_rate_per_second_in_pure_water": {"ωB97M-V": 8.0, "PBE0-D3(BJ)": 7.5, "r²SCAN-D4": 7.8, "LC-ωPBE-D3(BJ)": 7.6, "ωB97M-V in C-PCM": 8.2}}], "net_reaction": {"about": "That bond's reaction with the neutral reagent, between separate molecules in the continuum with no explicit water, each at 1 mol/L but for water, which is pure. Against eight measured equilibria, ωB97M-V's net reactions are 28 kJ/mol (109%) too favourable for the four in which HF replaces a borate's OH, and 6 (47%) off on average for the rest.", "smiles": "O + [OH][In]([OH])(<-[OH2])[O][Sn]([OH])([OH])[OH] >> [OH][In]([OH])([OH])<-[OH2] + [OH][Sn]([OH])([OH])[OH]", "free_energy_at_25_C_kJ_per_mol": {"ωB97M-V": -1.9, "PBE0-D3(BJ)": 1.1, "r²SCAN-D4": 1.7, "LC-ωPBE-D3(BJ)": -0.6, "CCSD(T)": 2.1, "ωB97M-V in C-PCM": 3.3}, "energy_without_thermal_terms_by_ωB97M-V_kJ_per_mol": 34.0}, "starts_in_the_search": 12667, "series": ["Sn(OH)₃ bound to a metal through O, in which what changes is the group that leaves", "Sn(OH)₃–OIn(OH)₂(H₂O) with each etchant"], "structures_ang": {"the separate cluster": ["O 2.135 0.627 2.503", "In 0.316 -0.018 1.835", "O -1.032 -0.760 3.182", "O 0.867 -1.789 0.595", "O -0.501 1.229 0.406", "Sn -0.664 0.874 -1.496", "O 0.386 2.025 -2.724", "O -2.467 1.193 -2.258", "O -0.155 -1.062 -1.714", "H 2.230 0.404 3.443", "H -1.922 -0.691 2.802", "H 0.567 -1.637 -0.353", "H 1.827 -1.939 0.563", "H 1.318 2.087 -2.452", "H -3.153 0.721 -1.757", "H 0.247 -1.264 -2.576"], "the reactants' complex": ["O 0.038 -1.928 -1.608", "In 1.717 -1.037 -0.762", "O 3.722 -1.404 -0.886", "O 1.683 0.488 -2.442", "O 0.864 0.476 0.490", "Sn -1.060 0.484 1.416", "O -2.996 0.300 2.056", "O -0.381 1.619 2.972", "O -1.431 2.057 0.131", "O -0.678 1.637 -2.389", "O 1.537 -2.389 1.041", "O -0.391 -1.251 2.300", "O -1.805 -0.852 -0.222", "H 0.045 -2.886 -1.456", "H 4.092 -0.921 -1.641", "H 0.801 0.982 -2.439", "H 2.373 1.164 -2.349", "H -3.110 0.806 2.875", "H -0.515 2.560 2.780", "H -2.358 2.335 0.201", "H -0.720 2.489 -2.847", "H -0.979 1.819 -1.451", "H 2.327 -2.383 1.605", "H -1.132 -1.832 2.533", "H 0.775 -2.002 1.604", "H 1.055 1.356 0.128", "H -1.088 -1.318 -0.806", "H -2.383 -0.370 -0.836"], "saddle 1": ["O 3.326 0.428 -1.358", "In 1.290 0.542 -1.027", "O 1.547 0.891 1.185", "O 1.547 2.835 -1.338", "O -0.755 0.829 -0.924", "Sn -1.944 -0.887 1.523", "O -0.556 0.233 2.534", "O -3.226 0.697 1.815", "O -2.506 -1.175 -0.392", "O 0.987 0.364 -3.338", "O 0.982 -1.675 -0.863", "O -0.391 -2.237 1.219", "O -2.887 -2.195 2.733", "H 3.642 -0.447 -1.087", "H 2.311 0.429 1.563", "H 0.894 3.215 -1.949", "H 2.414 3.078 -1.704", "H -0.965 1.049 2.863", "H -4.006 0.596 1.248", "H -1.979 -0.480 -0.854", "H 0.108 0.029 -3.586", "H 1.623 -0.231 -3.769", "H 0.457 -1.930 -0.016", "H 0.197 -2.271 1.989", "H 1.816 -2.169 -0.833", "H -0.970 1.657 -0.469", "H -3.691 -1.792 3.100", "H 0.736 0.617 1.735"], "the products' complex": ["O 1.067 1.265 1.670", "In -0.510 0.084 2.352", "O -0.353 -1.682 1.254", "O -1.779 0.339 3.939", "O -1.882 1.113 0.862", "Sn 0.510 0.236 -2.294", "O 1.779 0.185 -0.498", "O 1.649 -1.312 -2.970", "O 1.743 1.639 -3.112", "O 1.011 -0.680 3.950", "O -0.683 -1.295 -1.210", "O -0.954 0.189 -3.721", "O -0.511 1.674 -1.240", "H 0.759 2.164 1.480", "H -0.961 -2.362 1.581", "H 1.474 0.655 0.385", "H -2.615 0.710 3.616", "H 2.075 -0.709 -0.259", "H 1.185 -2.153 -2.838", "H 2.353 1.226 -3.742", "H 0.699 -1.449 4.455", "H 1.861 -0.954 3.566", "H -1.635 -1.171 -1.353", "H -0.690 -0.384 -4.458", "H -2.645 0.569 0.611", "H -1.375 1.315 -0.002", "H -1.018 2.239 -1.844", "H -0.552 -1.449 -0.182"]}, "run_times": ["search by a learned potential (OrbMol-v2) plus a model of solvation (28 atoms): 800 s on 32 vCPUs (AMD EPYC).", "convergence of saddles, with the descents to their ends, by B3LYP-D4 in C-PCM water, in PySCF, 2 runs (28 atoms): 714 to 767 s each on 16 vCPUs (AMD EPYC, Intel Xeon).", "relaxation of the lowest candidates by B3LYP-D4 in C-PCM water, in PySCF, 3 runs (28 atoms): 579 to 608 s each on 16 vCPUs (AMD EPYC).", "search by a learned potential (OrbMol-v2) plus a model of solvation, 5 runs (12 to 28 atoms): 147 to 1,018 s each on 16 vCPUs (AMD EPYC, Intel Xeon).", "vibrations by B3LYP-D4 in C-PCM water, in PySCF, 4 runs (28 atoms): 536 to 972 s each on 32 vCPUs (AMD EPYC, Intel Xeon).", "def2-TZVPD single points in PySCF, in four functionals in SMD water, and in ωB97M-V also in C-PCM and a vacuum, 5 runs (28 atoms): 629 to 1,044 s each on 8 vCPUs (AMD EPYC, Intel Xeon).", "relaxation of the lowest candidates by B3LYP-D4 in C-PCM water, in PySCF (16 atoms): 409 s on 8 vCPUs (Intel Xeon).", "vibrations by B3LYP-D4 in C-PCM water, in PySCF (16 atoms): 333 s on 16 vCPUs (AMD EPYC).", "relaxation of the lowest candidates by B3LYP-D4 in C-PCM water, in PySCF, 4 runs (3 to 12 atoms): 17 to 154 s each on 4 vCPUs (AMD EPYC, Intel Xeon).", "vibrations by B3LYP-D4 in C-PCM water, in PySCF, 4 runs (3 to 12 atoms): 7 to 235 s each on 4 vCPUs (AMD EPYC, Intel Xeon).", "search by a learned potential (OrbMol-v2) plus a model of solvation, 3 runs (3 to 10 atoms): 10 to 211 s each on 4 vCPUs (AMD EPYC).", "def2-TZVPD single points in PySCF, in four functionals in SMD water, and in ωB97M-V also in C-PCM and a vacuum, 5 runs (3 to 16 atoms): 18 to 436 s each on 4 vCPUs (AMD EPYC, Intel Xeon)."]}